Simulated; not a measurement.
{"formula": "Ca5Al2", "space_group": "R-3m", "property": "optical response and colour of a metal", "method": {"name": "r²SCAN", "program": "dft", "known_error": "In our tests on 21 metals, its reflectance near 633 nm missed the measured one by 4 percentage points in the median, but by 19 to 28 in copper, TiN and AuAl₂, and in an earlier test by 38 in VN."}, "notes": ["The spectrum is that of independent particles, without local fields or spin–orbit coupling. The free electrons' damping isn't calculated, but taken as 0.1 eV. The transitions between bands are smeared by 0.1 eV, and their lifetimes, which would smooth peaks and dips, are left out.", "A reflectance is a flat surface's at normal incidence, and the colour is that of its mirror reflection in daylight. They and ε are means over polarisations. The film is free-standing and has that mean ε, and the sunlight is AM1.5G. The sphere is far smaller than the wavelength, and a value for a range is a mean over photon energy."], "caution": "Some of these results are doubtful; see the notes after them.", "structure": {"cell": {"a": 5.457, "c": 26.195}, "sites": [["Ca", "3a", 0, 0, 0], ["Ca", "6c", 0, 0, 0.1342], ["Ca", "6c", 0, 0, 0.3902], ["Al", "6c", 0, 0, 0.2588]], "relaxed_in": "r²SCAN", "starting_structure": "a calculated one from the Open Quantum Materials Database"}, "values": {"unscreened_plasma_energy_of_free_electrons_eV": null, "polarisation_of_plasmon_and_onset": "none, as they are those of the mean ε", "lowest_plasmon_eV": null, "interband_onset_eV": null, "reflectance_percent": {"450 nm": 45, "550 nm": 55, "633 nm": 56, "650 nm": 58}, "permittivity_at_633_nm": {"ε1": -4.9, "ε2": 13}, "interband_ε2": {"0.5 eV": 35, "0.75 eV": 34, "1 eV": 31, "1.25 eV": 24, "1.5 eV": 22, "2 eV": 13, "3 eV": 6.0, "5 eV": 3.2}, "plasmonic_quality_−ε1/ε2_at_633_nm": 0.37, "colour_CIELAB": {"L*": 78, "a*": -4, "b*": 8, "C*": 9}, "sunlight_absorbed_by_an_opaque_piece_percent": 46, "daylight_through_a_10_nm_film_percent": 36, "width_of_hyperbolic_range_eV": 0.0, "absorption_of_a_small_sphere_in_water_um2_per_um3": {"400 to 700 nm": 31, "700 to 1350 nm": 5.9}, "mean_interband_ε2_from_800_to_2500_nm": 29}, "ground_state": {"method": "r²SCAN", "program": "dft", "energy_above_hull_meV_per_atom": 26, "magnetic_order": "none"}, "notes_on_the_results": {"notes": ["In this method it is a semimetal, whose few free carriers depend on how the Fermi level is smeared. Their plasma energy comes out about 1.2 eV (1.3 across c and 1.0 along c), which is too rough to count as a value, and the plasmon gets none either.", "Up to 8 eV, the mean ε₂ of the transitions between bands has local peaks of 36 at 0.6 eV and 3.4 at 5.9 eV. It is already over 1 at 0.3 eV, the lowest energy that is looked at, so no onset is given.", "Between 0.5 and 5 eV, a small sphere of it in water absorbs with its most prominent peak at 2.99 eV, where its cross-section for each volume is 49 μm² per μm³ and ε is −1.6 + 4.1i for the polarisation that absorbs most. By 5 eV that cross-section has risen further, to 146. The sphere's plasmon needs ε₁ near −3.5 and a small ε₂.", "From 3.18 eV to 3.96 eV, ε₁ is negative for one polarisation and positive for another, and that is the widest of several such stretches. But to count as hyperbolic it has to be larger in size than ε₂ in both, and no such range is 0.05 eV wide. Within that stretch it comes nearest at 3.76 eV, where ε is −2.5 + 5.3i across c and 2.3 + 5.5i along c.", "The remaining notes are on the crystal's structure and ground state.", "The crystal's relaxation began in space group C2/c with 14 atoms in the primitive cell, and ended within 0.03 Å of the higher symmetry of space group R-3m."]}, "run_times": {"this_property": ["r²SCAN single point with independent-particle optics (7 atoms, 256 k-points, 115 bands, k·p interpolation between the k-points): 37 s on 4 vCPUs (Intel Xeon)."]}}